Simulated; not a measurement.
{"formula": "Ag2BiCuF8", "space_group": "P-1", "property": "orbital make-up of the electronic states", "method": {"name": "r²SCAN+U (U = 3 eV on Cu), with Löwdin's projections of the states", "program": "our DFT code", "known_error": "In our tests on eleven compounds of Cr to Ni, VASP's U, which acts on other orbitals than our DFT code's, gave the d states 1 to 9 points more of the valence edge, in one made the lowest empty state another band's, and moved the d states' centre up by up to 0.4 eV and the anion's p down by up to 0.6 in the five where those were compared, while another choice of orbitals often changes a share by 10 to 60% of itself."}, "notes": ["Our DFT code projects the states on free atoms' orbitals, made orthogonal by Löwdin's method, and our own script averages over energy, so counts and shares are approximate.", "A shell's centre is the mean energy of the middle 80% of its filled states, over all its element's atoms, and its marks are the means around their 10% and 90% points. Its count includes its share of the bonds, so a formally empty shell has one too.", "What a shell has below the lowest energy that is counted, as in the 2s bands of N, O and F, is left out, so its count can be short.", "Energies are from the Fermi level, and states are counted down to −12 eV, or −17 for Bi 6s. A shell may have gaps between its marks, so its centre is a mean and needn't be a level. Weight in a distant band can pull a mark far out, and the centre too.", "The U lowers the filled states of the shell that it acts on and raises the empty ones, so these figures depend on its size.", "Densities of states are of both spins, and are converged to about 5%, except beside narrow peaks and in dips. Those at the Fermi level are averaged over about 0.1 eV, so beside a steep edge they take in its tail.", "The rest of the states lies in shells that aren't named, such as most elements' outer s, or in no orbital, as between the atoms. Most metals' empty p shells aren't projected on, so their neighbours' counts and shares take in part of that weight.", "These states are calculated without spin–orbit coupling, which would split Bi 6p.", "The remaining notes are on the crystal's structure and ground state.", "r²SCAN+U can choose the wrong magnetic order, or give one to a crystal that really has none."], "caution": "The crystal's structure or ground state is in some doubt; see the notes after the results.", "structure": {"cell": {"a": 4.027, "b": 5.329, "c": 7.879, "alpha": 88.43, "beta": 89.54, "gamma": 86.57}, "sites": [["Ag", "2i", 0.4687, 0.4884, 0.2694], ["Bi", "1a", 0, 0, 0], ["Cu", "1b", 0, 0, 0.5], ["F", "2i", 0.0407, 0.1448, 0.2814], ["F", "2i", 0.0371, 0.3371, 0.8137], ["F", "2i", 0.3781, 0.7621, 0.4733], ["F", "2i", 0.4961, 0.7703, 0.9479]], "relaxed_in": "r²SCAN+U (U = 3 eV on Cu)", "starting_structure": "a calculated one from the Alexandria database"}, "values": {"filled_shells": {"Ag 4d": {"electrons_per_atom": 9.6, "centre_eV": -1.78, "lower_mark_eV": -4.3, "upper_mark_eV": -0.7}, "Bi 6s": {"electrons_per_atom": 1.9, "centre_eV": -8.25, "lower_mark_eV": -10.2, "upper_mark_eV": -1.5}, "Bi 6p": {"electrons_per_atom": 0.9, "centre_eV": -5.23, "lower_mark_eV": -6.1, "upper_mark_eV": -2.9}, "Cu 3d": {"electrons_per_atom": 9.1, "centre_eV": -4.0, "lower_mark_eV": -6.2, "upper_mark_eV": -2.4}, "F 2p": {"electrons_per_atom": 5.7, "centre_eV": -3.92, "lower_mark_eV": -5.7, "upper_mark_eV": -1.9}}, "states_at_the_fermi_level_per_eV_per_atom": 0.37, "mean_states_per_eV_per_atom_in_ranges_from_the_fermi_level": {"−1.5 to 0 eV": 0.67, "−0.3 to 0 eV": 0.27, "0 to 0.3 eV": 0.28, "0 to 1.5 eV": 0.056}, "shares_at_the_fermi_level_percent": {"Ag 4d": 68, "F 2p": 28, "Bi 6p": 1, "the rest": 2}, "states_at_the_fermi_level_per_eV_per_atom_of_its_element": {"Ag 4d": 1.53, "Bi 6s": 0.019, "Bi 6p": 0.026, "Cu 3d": 0.019, "F 2p": 0.16}}, "ground_state": {"method": "r²SCAN+U", "program": "our DFT code", "energy_above_hull_meV_per_atom": 55, "magnetic_order": "ferrimagnetic"}, "notes_on_the_results": {"notes": ["Within 1.5 eV of the Fermi level the density of states, per eV and atom and averaged over about 0.1 eV, is highest (1.58) at the lower end of that range. Within 1.5 eV of the Fermi level it is lowest (0.000) at +1.00 eV.", "The remaining notes are on the crystal's structure and ground state.", "The electrons with a U may settle in several states, and this is the lowest that a search found in this cell.", "The ground state's Fermi level lies about 0.2 eV below a gap of about 1.5 eV, with 1 hole between them for every 12 atoms.", "The crystal comes out as a metal with its U, which suits insulators: a U favours moments, and an order of charges or orbitals that would open a gap can be missed."]}, "run_times": {"this_property": ["Our DFT code, r²SCAN+U single point with density of states (12 atoms, 315 k-points, 1,872-point k-mesh for the density of states, spin-polarised): 2.5 min on 16 vCPUs (AMD EPYC)."]}}